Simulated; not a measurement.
{"formula": "TlMgAsO4·6H2O", "space_group": "Pmn2_1", "property": "a calculation that gave no result", "of": {"calculation": "a switching path"}, "method": {"name": "a switching path, for the crystal as relaxed in r²SCAN+rVV10", "program": "The DFT code for the ground state"}, "notes": ["The remaining notes are on the crystal's structure and ground state.", "The gap in r²SCAN+rVV10 is typically 20 to 30% too narrow, by our tests.", "With spin–orbit coupling a gap in r²SCAN+rVV10 is usually too narrow, so it needn't be nearer the real one than the gap without."], "structure": {"cell": {"a": 6.921, "b": 6.157, "c": 11.236}, "sites": [["Tl", "2a", 0, 0.1324, -0.0014], ["Mg", "2a", 0, 0.1169, 0.6564], ["H", "2a", 0, 0.6674, 0.6252], ["H", "2a", 0, 0.7771, 0.4967], ["H", "4b", 0.1148, 0.4952, 0.7736], ["H", "4b", 0.1774, 0.6901, 0.0835], ["H", "4b", 0.1799, 0.8934, 0.3052], ["H", "4b", 0.204, 0.2812, 0.465], ["H", "4b", 0.2417, 0.8669, 0.7891], ["As", "2a", 0, 0.5115, 0.2854], ["O", "2a", 0, 0.4312, 0.7324], ["O", "2a", 0, 0.5431, 0.1366], ["O", "2a", 0, 0.7589, 0.3524], ["O", "2a", 0, 0.8068, 0.5839], ["O", "4b", 0.2013, 0.3791, 0.33], ["O", "4b", 0.2042, 0.0216, 0.7792], ["O", "4b", 0.2234, 0.2149, 0.5449]], "relaxed_in": "r²SCAN+rVV10", "starting_structure": "a calculated one from the Materials Project"}, "ground_state": {"method": "r²SCAN+rVV10", "program": "dft", "energy_above_hull_meV_per_atom": 0, "magnetic_order": "none"}, "notes_on_the_results": {"notes": ["The polarisation would be the change from a reference, a non-polar structure halfway to the reversed crystal, and each one that DFT was given couldn't be relaxed, or changed too far as it relaxed. The search found only far references, which take a large shear, or a shift of over 1.2 Å for some atom or 0.56 Å as a root mean square. A real crystal may well not switch by so long a route. Of three far references that were found, DFT was given only the one that a learned potential, PET-OMat, chose after relaxing each itself. No value here is the potential's."]}, "run_times": {"this_calculation": ["The learned potential PET-OMat, screening of polarisation-switching paths (50 atoms, 3 paths): 91 s on 4 vCPUs (AMD EPYC).", "r²SCAN+rVV10 relaxation, 3 runs (50 atoms): from 22 s (80 k-points, 2 steps) to 45 s (24 k-points, 26 steps) on 16 vCPUs, summing to 1.7 min.", "Together these used 33 vCPU-minutes."]}}